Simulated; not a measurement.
{"formula": "La3YIn", "space_group": "Cmcm", "property": "optical response and colour of a metal", "method": {"name": "r²SCAN", "program": "dft", "known_error": "In our tests on 21 metals, its reflectance near 633 nm missed the measured one by 4 percentage points in the median, but by 19 to 28 in copper, TiN and AuAl₂, and in an earlier test by 38 in VN."}, "notes": ["The spectrum is that of independent particles, without local fields or spin–orbit coupling. The free electrons' damping isn't calculated, but taken as 0.1 eV. The transitions between bands are smeared by 0.1 eV, and their lifetimes, which would smooth peaks and dips, are left out.", "A reflectance is a flat surface's at normal incidence, and the colour is that of its mirror reflection in daylight. They and ε are means over polarisations. The film is free-standing and has that mean ε, and the sunlight is AM1.5G. The sphere is far smaller than the wavelength, and a value for a range is a mean over photon energy.", "r²SCAN misplaces the f levels of La, so the transitions from or to them are unreliable.", "The lowest plasmon is taken as the first energy at which ε₁ rises through zero with an ε₂ under 2, or under 5 if that zero is sharp. The strongest peak of energy loss can lie far higher. Over 8 eV ε₁ often grazes zero, so the plasmon can be many eV wide, and another zero could have counted. Its energy hasn't been tested against measurement."], "structure": {"cell": {"a": 4.891, "b": 27.085, "c": 4.905}, "sites": [["La", "4c", 0, 0.0515, 0.25], ["La", "4c", 0, 0.2522, 0.25], ["La", "4c", 0, 0.4398, 0.25], ["Y", "4c", 0, 0.6523, 0.25], ["In", "4c", 0, 0.8467, 0.25]], "relaxed_in": "r²SCAN", "starting_structure": "a calculated one from the Alexandria database"}, "values": {"unscreened_plasma_energy_of_free_electrons_eV": 3.2, "least_unscreened_plasma_energy_over_polarisations_eV": 2.82, "polarisation_of_plasmon_and_onset": "along c", "lowest_plasmon_eV": 10.79, "interband_onset_eV": null, "reflectance_percent": {"450 nm": 63, "550 nm": 66, "633 nm": 66, "650 nm": 66}, "permittivity_at_633_nm": {"ε1": -11, "ε2": 24}, "interband_ε2": {"0.5 eV": 83, "0.75 eV": 56, "1 eV": 47, "1.25 eV": 36, "1.5 eV": 30, "2 eV": 23, "3 eV": 9.4, "5 eV": 5.1}, "plasmonic_quality_−ε1/ε2_at_633_nm": 0.48, "colour_CIELAB": {"L*": 85, "a*": 1, "b*": 2, "C*": 3}, "sunlight_absorbed_by_an_opaque_piece_percent": 33, "daylight_through_a_10_nm_film_percent": 23, "width_of_hyperbolic_range_eV": 0.0, "absorption_of_a_small_sphere_in_water_um2_per_um3": {"400 to 700 nm": 17, "700 to 1350 nm": 4.2}, "mean_interband_ε2_from_800_to_2500_nm": 47}, "ground_state": {"method": "r²SCAN", "program": "dft", "energy_above_hull_meV_per_atom": 60, "magnetic_order": "none"}, "notes_on_the_results": {"notes": ["The free electrons' plasma energy is 3.20 eV (3.0 along a, 2.8 along b and 3.7 along c). The plasmon is given for light polarised along c, where the crystal conducts best. With the transitions between bands, the lowest plasmon lies at 10.79 eV, where that polarisation's ε₁ rises through zero and ε₂, with the free electrons' part, is 0.49.", "For light polarised along c, the ε₂ of the transitions between bands is already over 1 at 0.3 eV, the lowest energy that is looked at, so no onset is given. A clear window, in which it stays under 1 just above the plasmon, is looked for only where the plasmon lies under 5 eV.", "At 633 nm, depending on the polarisation, it reflects 64% along a, 70% along b and 65% along c, a contrast of 6 points.", "The absorption of a small sphere of it in water has no strong, clear peak between 0.5 and 5 eV, but rises to 101 μm² per μm³ by 5 eV. The sphere's plasmon needs ε₁ near −3.5 and a small ε₂."]}, "run_times": {"this_property": ["r²SCAN single point with independent-particle optics (10 atoms, 243 k-points, 228 bands, k·p interpolation between the k-points): 4.9 min on 4 vCPUs (AMD EPYC)."]}}